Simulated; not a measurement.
{"formula": "Cu2PtO4", "space_group": "C2/m", "property": "relaxed structure and formation energy", "method": {"name": "r²SCAN", "program": "our DFT code", "known_error": "On oxides and halides in our tests, it missed measured formation enthalpies by 0.07 eV per atom and volumes by 1% on average. Its competing phases and elements may have used any of our builds. Put on one zero, their energies agreed within 0.13 meV per atom in nine of ten, but about one magnetic run in fifty ended in another state."}, "notes": ["A learned potential took the relaxation's first steps, and DFT finished it. No distortion of lower symmetry was looked for, except any that an order of spins or orbitals brings, so the crystal may be unstable against one.", "The values with spin–orbit coupling rest on a further run, with no atom moved and the spins started along c. All the others leave it out. In our tests on six compounds, our DFT code and VASP differed by 0.01 eV per atom on average in the coupling's effect on the formation energy.", "The hull is built from a list of measured and predicted phases of these elements, in the same method. Most of those were relaxed by a learned potential and then loosely by DFT, which in a few left the potential's cell as it was.", "In our tests the cohesive energies of 22 transition metals missed by 0.4 eV per atom on average, and a compound carries its elements' errors in proportion.", "The states at the Fermi level are averaged over about 0.1 eV.", "A label such as O1 counts that element's sites, in the structure's order.", "The formation energy is relative to fcc Cu, fcc Pt and O₂ molecules.", "Our list of phases has no other structure of this formula, so none was compared.", "r²SCAN binds monovalent Cu in oxides too weakly against divalent Cu and the metal, by about 0.1 eV for each Cu atom in our test against measurement. So it makes Cu₂O unstable against CuO and Cu, though the real one is stable.", "Without a U, r²SCAN can turn an insulating oxide or halide with moments into a metal.", "r²SCAN can give a metal moments that are too large, or that the real one lacks, and can choose the wrong order."], "caution": "Some of these results are doubtful; see the notes after them.", "structure": {"cell": {"a": 10.706, "b": 3.228, "c": 4.851, "beta": 112.19}, "sites": [["Cu", "4i", 0.3089, 0, 0.3367], ["Pt", "2a", 0, 0, 0], ["O", "4i", 0.1435, 0, 0.4114], ["O", "4i", 0.4035, 0, 0.0855]], "relaxed_in": "r²SCAN", "before_relaxation": {"source": "a calculated one from the Alexandria database", "space_group": "C2/m", "cell": {"a": 10.968, "b": 3.227, "c": 4.994, "beta": 111.94}, "sites": [["Cu", "4i", 0.3168, 0, 0.3484], ["Pt", "2a", 0, 0, 0], ["O", "4i", 0.1449, 0, 0.3964], ["O", "4i", 0.4085, 0, 0.0992]]}}, "values": {"formation_energy_eV_per_atom": -0.603, "energy_above_hull_meV_per_atom": 105, "cohesive_energy_eV_per_atom": 4.15, "band_gap_eV": 0.0, "states_at_fermi_level_per_eV_per_atom": 0.21, "unenhanced_sommerfeld_coefficient_mJ_per_K2_per_mol_of_atoms": 0.49, "density_g_per_cm3": 8.26, "volume_Å3_per_atom": 11.09, "magnetic_order": "antiferromagnetic", "kind_of_order_is_decided_in_this_method": false, "net_moment_μB_per_formula_unit": 0.0, "formation_energy_with_spin_orbit_eV_per_atom": -0.616, "band_gap_with_spin_orbit_eV": 0.0, "states_at_fermi_level_with_spin_orbit_per_eV_per_atom": 0.21, "dimensions_of_bonding": 3, "is_polar": false, "nearest_neighbours_Å": {"Cu–O": 1.86, "Pt–O": 2.01}, "neighbours": {"Cu": "4 O (1 at 1.86, 1 at 1.94 and 2 at 1.97 Å) [CuO₄, with angles of 86, 109, 110 and 153°]", "Pt": "6 O (2 at 2.01 and 4 at 2.04 Å) [PtO₆ octahedron, angles 76 to 104°]", "O1": "3 Cu (1 at 1.94 and 2 at 1.97 Å) and 1 Pt at 2.01 Å", "O2": "1 Cu at 1.86 Å and 2 Pt at 2.04 Å"}, "shortest_distances_of_other_pairs_Å": {"Cu–Cu": 2.87, "Cu–Pt": 3.09, "Pt–Pt": 3.23}, "lowest_mixture_of_other_formulas": [{"formula": "CuO", "space_group": "C2/c", "share_of_atoms": 0.571, "formation_energy_eV_per_atom": -0.771, "structure_is_from": "the Materials Project"}, {"formula": "PtO2", "space_group": "Pnnm", "share_of_atoms": 0.429, "formation_energy_eV_per_atom": -0.625, "structure_is_from": "the Materials Project"}], "energy_above_that_mixture_meV_per_atom": 105}, "notes_on_the_results": {"notes": ["Through its 4 O, Cu shares edges with 2 Cu, and corners with 2 Cu (Cu–O–Cu 110°) and 5 Pt. Through its 6 O, Pt shares edges with 2 Pt, and corners with 10 Cu.", "The magnetic order is undecided, since the lowest states are too close to rank with confidence.", "It has no gap, as the valence and conduction bands overlap, by at least 0.23 eV.", "With spin–orbit coupling it has no gap, as the valence and conduction bands overlap by at least 0.19 eV. Without it there is none, as they overlap by at least 0.23 eV. The two overlaps come from different k-points, so a change in them needn't all be the coupling's."]}, "run_times": {"relaxation_and_ground_state": ["The learned potential PET-MAD, first guess at the structure, which DFT may not use (7 atoms): 14 s on 4 vCPUs (AMD EPYC).", "Our DFT code, r²SCAN single point, 10 runs (7 atoms): from 8 s (360 k-points, light settings) to 17 s (360 k-points, spin-polarised, light settings) on 4 vCPUs (AMD EPYC), summing to 2.1 min.", "Our DFT code, r²SCAN single point, 13 runs (spin-polarised): from 7 s (14 atoms, 180 k-points, light settings) to 33 s (28 atoms, 120 k-points, light settings) on 16 vCPUs (AMD EPYC), summing to 2.5 min.", "Our DFT code, r²SCAN relaxation, 2 runs (spin-polarised): 20 s (7 atoms, 480 k-points, 8 steps) and 27 s (14 atoms, 625 k-points, 5 steps) on 16 vCPUs (AMD EPYC).", "Our DFT code, r²SCAN single point with band energies, 3 runs (14 atoms, 625 k-points, spin-polarised): from 21 s (bands at 43 k-points) to 35 s (bands at 420 k-points) on 16 vCPUs (AMD EPYC), summing to 77 s.", "Our DFT code, r²SCAN single point with density of states (14 atoms, 135 k-points, 1,080-point k-mesh for the density of states, spin-polarised): 17 s on 16 vCPUs (AMD EPYC).", "Our DFT code, r²SCAN+SOC single point with density of states (14 atoms, 135 k-points, 1,080-point k-mesh for the density of states): 72 s on 16 vCPUs (AMD EPYC).", "Our DFT code, r²SCAN+SOC single point with band energies (14 atoms, 135 k-points, bands at 14 k-points): 26 s on 16 vCPUs (AMD EPYC).", "Together these used 1.9 vCPU-hours."]}}